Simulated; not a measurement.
{"film": "amorphous In–Ga–Zn oxide (In:Ga:Zn = 1:4:1)", "defect": "an oxygen vacancy", "method": "Plane-wave PAW DFT in VASP 6.6.1, with the potentials In_d, Ga_d_GW, Zn, O and H, at 450 eV, in a periodic amorphous cell of about 72 metal atoms, made self-consistent at the one k-point (¼, ¼, ¼). Each run begins with a rough one in PBEsol, which in a charged cell gives a BRMIX warning, as it starts from neutral atoms. Every run is a single point at a structure that r²SCAN relaxed in our DFT code, in a cell that a learned potential had quenched. A defect's structure is a minimum from a search about one site. It needn't be the lowest there, nor its charge the stable one. The cell has one defect for about 100 O, and a uniform background cancels any charge. Its O are matched to the perfect film's by the least movement, which also names any vacant site, and a distance from the defect is from the nearest of that site and its H. r²SCAN and LAK are meta-GGAs, and HSE06 is a screened hybrid. A shift is a core electron's binding energy, as XPS sees it, less its element's mean in the perfect cell. An initial-state shift has no hole, and is that of the depth of r²SCAN's 1s level, for the metals too. A shift with the hole comes from the cost in total energy of taking an electron from one atom's O 1s, In 3d, Ga 2p or Zn 2p shell and out of the cell, while the valence electrons relax, without spin, and the atoms and the other core electrons are held. That cost less the 1s level's depth is set against its mean over eight O, or two atoms of that metal, drawn at random from the perfect cell, and the difference is added to the initial-state shift. A defect's cell is aligned with the perfect one on the levels of the half of the atoms that lie furthest from the defect. The atoms described are any hydroxyl's O, the nearest metal to any H on metal and, where electrons are trapped, the nearby metal or pair of metals whose spheres gain most s electrons in r²SCAN. Beside an H, those must also match the metals that hold the electrons in our DFT code. If that leaves no O or no metal, the most changed one is added, which is that within 4 Å whose 1s level the defect moves most, up or down. In, Ga and Zn count as bonded to O within 2.65, 2.35 and 2.5 Å, and to H within 2.45, 2.2 and 2.25, and H to O within 1.3.", "film's_making": "The film is modelled by 8 cubic, periodic and stoichiometric cells of 174 atoms, with no surface and no hydrogen of their own. A learned potential cooled each from a melt, at 10 K/ps from 1,900 to 700 K, at no pressure. r²SCAN relaxed the cells to zero pressure, though a cube keeps a shear stress of about 1 GPa, and aged them: it put a vacancy (neutral, and +2) or a proton at each O, or a hydride beside each metal atom, relaxed, undid that and relaxed again, and kept any form that was over 0.04 eV lower with no O–O or metal–metal bond. A wider search can still find lower ones. A sputtered or ALD film isn't made so, and its structure may differ.", "known_errors": "An initial-state shift can have the wrong sign beside a defect: in our first 450 or so defects, r²SCAN's hole added 0.4 to 1.0 eV at a hydroxyl, and took 0.3 to 1.0 eV from a metal with trapped electrons, 0.2 ± 0.1 from a hydride's metal and 0.1 ± 0.2 from an O beside a vacancy. Beside a charged defect that was alone, with no free carriers, the shifts would be roughly 0.2 eV higher for each positive charge and lower for each negative one, which can be 100% of them, and that isn't added. The few drawn atoms leave the zero of the shifts with a hole unsure by about 0.04 eV, or 8% of a shift of 0.5 eV. In five defects' cells, a cutoff of 600 eV or four k-points moved r²SCAN's shifts by at most 0.01 eV, or 2% of their mean size. Between gases, such shifts were within about 5% of those of PySCF with all electrons, though each metal had only two or three gases. No larger cell was tried, and no second code has repeated a film.", "lab_check": "Against hydroxyls' measured O 1s shifts in eight crystalline hydroxides and oxyhydroxides, r²SCAN's were 14% (0.16 eV) off on average, mostly too small, which passes our bar of 25%. LAK's and HSE06's were 12% off. In amorphous InGaZnO₄, ZnGa₂O₄ and ZnAl₂O₄, seven separations of O 1s from a metal's line, less the same in that metal's own oxide, were 92% (0.23 eV) off in r²SCAN, which misses that bar, though the sources themselves scatter by 0.1 to 0.3 eV. The shifts of metal–metal bonds in GaSe and InSe had the right sign and were 33% too small, but are too few for a test. No shift at a vacancy or a hydride was checked.", "series": "XPS shifts: oxygen vacancies in amorphous In–Ga–Zn oxide (In:Ga:Zn = 1:4:1)", "cell": {"name": "cell 6, site 126", "atoms_with_no_defect": "In12 Ga48 Zn12 O102", "side_Å": 13.08, "film's_density_g/cm³": 5.53}, "charge": "0", "metals_about_the_vacant_site_in_the_perfect_film": "Ga2Zn", "atoms_within_4_Å_of_the_defect_or_described_below,_by_their_numbers_in_this_cell,_xyz_in_Å": "the vacant site: 0.00 0.00 0.00; Ga 48: -1.25 0.44 -0.82; Zn 68: 0.57 1.15 1.09; Ga 22: 1.31 -0.56 -1.66; O 118: 2.36 0.56 -0.59; O 148: -0.27 -0.16 -2.59; Ga 58: -1.58 -0.98 1.85; O 142: -0.53 0.32 2.59; O 152: -2.62 -0.06 0.61; O 160: 1.19 -2.36 -1.27; O 116: -1.00 -2.54 1.10; O 101: -1.63 2.22 -1.42; O 134: -2.60 -0.55 -1.93; In 10: 1.05 -3.08 0.77; O 150: 0.43 3.24 0.75; O 109: 2.65 -1.74 1.18; O 100: 2.31 1.58 1.95; Ga 31: 3.62 -0.46 0.31; O 168: 0.86 2.82 -2.25; Ga 54: -0.50 3.65 -0.86; Zn 61: -0.05 1.55 -3.50; O 166: 2.35 0.05 -3.13", "about_this_form": ["In r²SCAN this form's highest filled level lies 0.3 to 0.7 eV under the conduction edge. "], "atoms": [{"line": "O 1s of atom 118", "is": "the most changed O within 4 Å", "neighbours_(and_how_many_O_each_metal_has)": "Ga at 1.85 Å (4 O), Ga at 1.87 Å (4 O), In at 2.28 Å (6 O)", "from_the_defect_Å": 2.49, "in_the_perfect_film": "Ga at 1.81 Å (4 O), Ga at 1.92 Å (5 O), In at 2.15 Å (6 O)", "moved_from_there_Å": 0.21, "initial-state_shift_in_r²SCAN_eV": 0.2, "of_which_the_change_from_the_perfect_film_eV": 0.49, "shift_with_the_hole_eV": {"r²SCAN": -0.13, "LAK": -0.19, "HSE06": -0.14}}, {"line": "Ga 2p of atom 48", "is": "a metal with a share of the trapped electrons", "neighbours": "O at 1.92, 2.01, 2.04 and 2.11 Å; nearest metal Zn at 2.73 Å", "from_the_defect_Å": 1.56, "in_the_perfect_film": "O at 1.87, 1.88, 1.92, 1.95 and 1.99 Å; nearest metal Ga at 2.88 Å", "moved_from_there_Å": 0.35, "s_electrons_gained_in_r²SCAN": 0.12, "initial-state_shift_in_r²SCAN_eV": -0.06, "of_which_the_change_from_the_perfect_film_eV": 0.16, "shift_with_the_hole_eV": {"r²SCAN": -0.75, "LAK": -0.74, "HSE06": -0.85}}], "other_atoms_within_4_Å": {"columns": "the atom (and its neighbours), its distance from the defect in Å, its initial-state shift in r²SCAN, and the change in that from the perfect film, in eV", "rows": ["Zn 68 (3 O, was 4 O) 1.68 0.31 0.63", "Ga 22 (4 O, was 5 O) 2.19 0.28 0.32", "O 148 (Ga3Zn) 2.61 0.08 0.19", "Ga 58 (4 O) 2.63 0.21 -0.02", "O 142 (Ga2Zn) 2.66 -0.21 0.04", "O 152 (In2Ga2) 2.69 0.26 -0.04", "O 160 (In2Ga) 2.93 0.36 0.23", "O 116 (InGa2) 2.94 0.57 0.11", "O 101 (Ga2Zn) 3.10 -0.16 -0.09", "O 134 (InGa2) 3.28 -0.14 -0.08", "In 10 (5 O) 3.35 0.27 0.09", "O 150 (InGa2Zn) 3.35 0.04 -0.06", "O 109 (InGa2) 3.38 0.09 0.06", "O 100 (InGaZn) 3.41 -0.47 -0.06", "Ga 31 (4 O) 3.66 0.14 0.24", "O 168 (InGa2Zn) 3.71 -0.06 -0.02", "Ga 54 (5 O) 3.78 -0.01 -0.06", "Zn 61 (4 O, was 5 O) 3.83 0.25 0.06", "O 166 (InGa2, was InGa2Zn) 3.91 0.08 0.07"]}, "initial-state_shifts_in_r²SCAN_of_the_cell's_101_O": {"mean_change_from_the_perfect_film_of_the_13_within_4_Å_eV": 0.06, "greatest_eV": {"here": 0.85, "at_the_same_sites_in_the_perfect_film": 0.88}, "number_over_+0.8_eV": {"here": 1, "at_the_same_sites_in_the_perfect_film": 1}}, "mean_seconds_for_one_hole_on_16_vCPUs,_with_the_last_two_starting_from_r²SCAN's_orbitals": {"the start in PBEsol": 285, "r²SCAN": 502, "LAK": 504, "HSE06": 3068}, "run_times": ["r²SCAN ground state, with core levels and field gradients, in VASP, 2 runs (173 to 174 atoms): 579 to 623 s each on 16 vCPUs (Intel Xeon).", "single points with a core hole in r²SCAN, then LAK, then HSE06, in VASP, 2 runs (173 atoms): 4,132 to 4,589 s each on 16 vCPUs (Intel Xeon).", "LAK ground state, with core levels and field gradients, in VASP (173 atoms): 725 s on 16 vCPUs (Intel Xeon).", "HSE06 ground state, with core levels and field gradients, in VASP (173 atoms): 4,150 s on 16 vCPUs (Intel Xeon)."]}